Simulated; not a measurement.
{"material": "GaN with Zn on 16.7% of the cation sites and Si on 16.7% of the cation sites, as a (0001) film at +2% biaxial strain", "wanted": "its permittivity, stiffness and piezoelectric constants", "series": ["GaN with 8 X on cation sites and 8 Si on cation sites, in a cell of 48 formula units, as a film at +2% strain: the element X changes", "GaN with 8 Zn on cation sites and 8 X on cation sites, in a cell of 48 formula units, as a film at +2% strain: the element X changes", "GaN with n Zn on cation sites and n Si on cation sites, in a cell of 48 formula units, as a film at +2% strain: the number n changes", "GaN with 8 Zn on cation sites and 8 Si on cation sites, in a cell of 48 formula units, as a film: the strain changes"], "method": "Plane-wave PAW DFT in our DFT code, at 0 K, in a neutral periodic cell of 48 formula units, Ga32Zn8Si8N48, with a smooth cutoff centred at 570 eV (510 in HSE06). Structures were searched with the learned potential PET-MAD, and relaxed on the forces of r²SCAN+rVV10. The cations are in one fixed quasi-random arrangement. The film is a bulk cell with no surfaces, whose plane is held at this strain from the same composition's stress-free wurtzite phase (positive is tensile). Its height is free. Values in r²SCAN, PBEsol and LDA are each relaxed again in that functional, on its own lattice. Gaps are between the last filled and the first empty level on four k-points that include Γ, after a search for lower electronic states, and HSE06's are on the r²SCAN+rVV10 structures. Optical permittivities and Born charges are by perturbation theory, on k-points that our DFT code refines. The ions' harmonic response, the stiffness and the Berry phases are by finite differences on a shifted 2×2×2 k-mesh.", "definitions": "Permittivities are relative and at fixed strain, stiffnesses are at fixed field, and piezoelectric constants are the proper ones. All are those of one domain, with no part from moving walls, hopping defects or a change of phase. Axis 3 is c, from a cation to the anion that it bonds along c, and the tensors are averaged about it. d33f = e33/C33 and e31f = e31 − e33·C13/C33 are a clamped film's, kt² = e33²/(e33² + ε₀·ε33·C33), and the sound speed is the longitudinal one at open circuit. Stiffnesses are the slopes of the stress in the strained state, and C13 is that of σ3. The effective polar frequency is that at which one vibration with all the Born charges' strength would give the ions' part of the permittivity. The shifts are means along axis 3, for a field or a strain along it, and linearity is tested only there. Coordinations are Hoppe's effective ones.", "known_errors": ["Mean errors of r²SCAN+rVV10 against measurements at room temperature, with marks that were set beforehand: undoped wurtzites' stiffness, 5% on 15 values (mark 10%); undoped wurtzites' piezoelectric constants, 17% on 6 values (mark 20%); undoped wurtzites' static permittivity, 8% on 5 values (mark 15%); d33 in wurtzite alloys other than AlScN, 57% on 4 values (mark 30%), which misses; their gain in d33, 37% on 6 changes with doping (mark 50%); wurtzites' optical permittivity, 12% on 11 values (mark 10%) and 37% on 5 changes with doping (mark 50%), which misses.", "For GaN alone, the sizes were off by these amounts: static permittivity +0 to +1% (2 values); stiffness −2 to +5% (5 values); optical permittivity +1% (1 value).", "Most alloys' measured values are films' or resonators', and laboratories differ by up to about half, so that error may not all be the method's. Strained films, GaN's piezoelectric constants and hosts other than AlN, GaN and ZnO weren't checked against measurements.", "Against denser k-meshes, in three alloys, the semilocal permittivities, stiffnesses and e33 moved by 0.2% at most, and the shears' e by under 2%.", "In 8 polar cells VASP, along our DFT code's patterns of shifts, differed on average by 12.6% in the ions' part of ε33, 1.2% in e33 and 0.3% in C33.", "In 12 nitride alloys, the standard deviation between two or three quasi-random arrangements was 0 to 8% in e33, 1 to 12% in d33f and 0 to 5% in ε33."], "phases": {"wurtzite": {"static_permittivity_33": {"r²SCAN+rVV10": 11.09, "r²SCAN": 11.18, "PBEsol": 11.86, "LDA": 11.35}, "static_permittivity_11": {"r²SCAN+rVV10": 10.75, "r²SCAN": 10.89, "PBEsol": 11.43, "LDA": 10.95}, "optical_permittivity_33": {"r²SCAN+rVV10": 5.49, "r²SCAN": 5.48, "PBEsol": 6.04, "LDA": 5.83}, "optical_permittivity_11": {"r²SCAN+rVV10": 5.45, "r²SCAN": 5.44, "PBEsol": 5.96, "LDA": 5.77}, "e33_C_per_m2": {"r²SCAN+rVV10": 1.0, "r²SCAN": 0.94, "PBEsol": 0.99, "LDA": 1.05}, "e31_C_per_m2": {"r²SCAN+rVV10": -0.21, "r²SCAN": -0.17, "PBEsol": -0.2, "LDA": -0.24}, "e15_C_per_m2": {"r²SCAN+rVV10": -0.18, "r²SCAN": -0.15, "PBEsol": -0.18, "LDA": -0.21}, "d33f_pm_per_V": {"r²SCAN+rVV10": 2.83, "r²SCAN": 2.67, "PBEsol": 2.93, "LDA": 2.9}, "e31f_C_per_m2": {"r²SCAN+rVV10": -0.47, "r²SCAN": -0.41, "PBEsol": -0.46, "LDA": -0.52}, "thickness_coupling_kt2_percent": {"r²SCAN+rVV10": 2.8, "r²SCAN": 2.5, "PBEsol": 2.7, "LDA": 2.9}, "C33_GPa": {"r²SCAN+rVV10": 355, "r²SCAN": 351, "PBEsol": 336, "LDA": 360}, "C11_GPa": {"r²SCAN+rVV10": 319, "r²SCAN": 315, "PBEsol": 301, "LDA": 322}, "C12_GPa": {"r²SCAN+rVV10": 104, "r²SCAN": 100, "PBEsol": 98, "LDA": 107}, "C13_GPa": {"r²SCAN+rVV10": 93, "r²SCAN": 90, "PBEsol": 89, "LDA": 96}, "C44_GPa": {"r²SCAN+rVV10": 98, "r²SCAN": 98, "PBEsol": 91, "LDA": 96}, "sound_speed_along_c_km_per_s": {"r²SCAN+rVV10": 8.09, "r²SCAN": 8.06, "PBEsol": 7.89, "LDA": 8.07}, "gap_eV": {"r²SCAN+rVV10": 1.68, "r²SCAN": 1.68, "PBEsol": 1.24, "LDA": 1.45, "HSE06": 2.61}, "lattice_constants_A": {"r²SCAN+rVV10": [3.211, 5.075], "r²SCAN": [3.218, 5.086], "PBEsol": [3.216, 5.085], "LDA": [3.186, 5.041]}, "what_explains_them_in_r²SCAN+rVV10": {"c_over_a": 1.581, "mean_u": 0.381, "least_and_most_buckling_of_a_column_A": [0.51, 0.75], "volume_per_cation_site_A3": 22.66, "density_g_per_cm3": 5.574, "by_element": {"Ga": {"coordination": 3.9, "bond_A": 1.953, "bader_charge_e": 1.66, "born_charge_11_33_e": [2.69, 2.81], "shift_against_N_pm_per_MV_per_cm": 0.27, "shift_against_N_pm_per_percent_of_strain": 0.97}, "Zn": {"coordination": 3.8, "bond_A": 2.029, "bader_charge_e": 1.12, "born_charge_11_33_e": [1.94, 2.03], "shift_against_N_pm_per_MV_per_cm": 0.29, "shift_against_N_pm_per_percent_of_strain": 1.17}, "Si": {"coordination": 3.9, "bond_A": 1.785, "bader_charge_e": 3.13, "born_charge_11_33_e": [3.18, 3.24], "shift_against_N_pm_per_MV_per_cm": 0.17, "shift_against_N_pm_per_percent_of_strain": 0.49}, "N": {"coordination": 3.7, "bond_A": 1.917, "bader_charge_e": -1.82, "born_charge_11_33_e": [-2.65, -2.75]}}, "mean_stress_in_the_plane_GPa": 8.1, "effective_polar_frequency_11_33_per_cm": [514, 518], "ions'_part_of_the_permittivity_33": {"linear": 5.6, "between fields of ±1 MV/cm": 5.6}, "with_the_ions_clamped": {"e33_C_per_m2": -0.76, "C33_GPa": 450}, "ions'_part_of_e33_C_per_m2": {"linear": 1.77, "between strains of ±0.5%": 1.77}}}}, "changes": {"from": "GaN with Zn on 16.7% of the cation sites and Si on 16.7% of the cation sites, as a (0001) film at 0% biaxial strain", "the wurtzite phase's static permittivity along c": {"r²SCAN+rVV10": 0.21, "r²SCAN": 0.19, "PBEsol": 0.27, "LDA": 0.25, "methods_agree_on_the_sign": "yes"}, "the wurtzite phase's e33, in C/m²": {"r²SCAN+rVV10": 0.26, "r²SCAN": 0.27, "PBEsol": 0.27, "LDA": 0.26, "methods_agree_on_the_sign": "yes"}, "the wurtzite phase's d33 with its plane clamped, in pm/V": {"r²SCAN+rVV10": 0.95, "r²SCAN": 0.95, "PBEsol": 1.0, "LDA": 0.94, "methods_agree_on_the_sign": "yes"}, "the wurtzite phase's thickness coupling kt², in %": {"r²SCAN+rVV10": 1.4, "r²SCAN": 1.3, "PBEsol": 1.4, "LDA": 1.4, "methods_agree_on_the_sign": "yes"}, "the wurtzite phase's C33, in GPa": {"r²SCAN+rVV10": -40, "r²SCAN": -38, "PBEsol": -38, "LDA": -42, "methods_agree_on_the_sign": "yes"}}, "r²SCAN+rVV10_structure_of_the_wurtzite_phase": {"cell_A": [[9.634, 0.0, 0.0], [0.0, 11.124, 0.0], [0.0, 0.0, 10.151]], "fractional_positions": {"Ga": "0.9995 0.9923 0.9994; 0.1703 0.2489 0.0003; 0.0033 0.1666 0.2502; 0.0034 0.9961 0.5023; 0.1718 0.2493 0.5041; 0.0024 0.1657 0.7501; 0.1664 0.4171 0.7452; 0.9949 0.6655 0.2456; 0.1700 0.9164 0.2498; 0.0056 0.5010 0.4995; 0.0015 0.6665 0.7490; 0.1694 0.9115 0.7497; 0.3311 0.1644 0.2474; 0.4957 0.4199 0.2502; 0.4950 0.2487 0.5048; 0.3302 0.5025 0.9999; 0.4979 0.7487 0.9957; 0.5017 0.9226 0.2516; 0.5034 0.7549 0.5009; 0.4993 0.9154 0.7533; 0.8350 0.2526 0.9987; 0.6652 0.1702 0.2485; 0.6651 0.0028 0.5025; 0.8350 0.2477 0.5006; 0.6614 0.1705 0.7517; 0.8348 0.4176 0.7470; 0.6671 0.4994 0.9983; 0.8279 0.9185 0.2519; 0.6641 0.5003 0.5010; 0.8347 0.7532 0.5014; 0.6664 0.6656 0.7499; 0.8331 0.9190 0.7533", "Zn": "0.1682 0.4139 0.2503; 0.3382 0.9999 0.9955; 0.3350 0.9997 0.5061; 0.3368 0.1645 0.7528; 0.4987 0.4161 0.7477; 0.3346 0.6682 0.7438; 0.6651 0.0022 0.9976; 0.8248 0.7531 0.9988", "Si": "0.0017 0.5006 0.0008; 0.1709 0.7422 0.9988; 0.1608 0.7485 0.4975; 0.4980 0.2561 0.0017; 0.3349 0.6614 0.2495; 0.3271 0.4983 0.5024; 0.8346 0.4199 0.2483; 0.6675 0.6641 0.2547", "N": "0.9993 0.9960 0.1925; 0.1654 0.2464 0.1888; 0.0026 0.1654 0.4406; 0.1776 0.4242 0.4465; 0.0032 0.9991 0.6917; 0.1613 0.2534 0.6927; 0.0013 0.1646 0.9435; 0.1534 0.4239 0.9465; 0.9806 0.4983 0.1783; 0.1808 0.7372 0.1806; 0.0108 0.6700 0.4374; 0.1605 0.8942 0.4382; 0.9989 0.5018 0.6881; 0.1584 0.7480 0.6681; 0.0210 0.6538 0.9509; 0.1579 0.8893 0.9443; 0.3333 0.9964 0.1950; 0.5007 0.2569 0.1805; 0.3334 0.1717 0.4356; 0.4839 0.4301 0.4413; 0.3316 0.9919 0.6999; 0.5043 0.2499 0.6871; 0.3480 0.1831 0.9537; 0.4972 0.4110 0.9558; 0.3374 0.5150 0.1927; 0.5006 0.7295 0.2036; 0.3160 0.6605 0.4303; 0.5067 0.9136 0.4381; 0.3266 0.5000 0.6717; 0.5076 0.7495 0.6851; 0.3213 0.6692 0.9457; 0.5021 0.9079 0.9415; 0.6674 0.0050 0.1960; 0.8326 0.2690 0.1936; 0.6662 0.1729 0.4380; 0.8380 0.4203 0.4228; 0.6678 0.0031 0.6928; 0.8345 0.2514 0.6918; 0.6549 0.1898 0.9465; 0.8491 0.4275 0.9432; 0.6796 0.5059 0.2016; 0.8160 0.7428 0.2029; 0.6680 0.6645 0.4280; 0.8339 0.9177 0.4431; 0.6747 0.5021 0.6866; 0.8354 0.7492 0.6917; 0.6582 0.6591 0.9402; 0.8369 0.9188 0.9392"}}, "run_times": ["one phase's search with PET-MAD, and its r²SCAN+rVV10 relaxations in our DFT code, 2 runs (96 atoms): 119 to 159 s each on 8 vCPUs (AMD EPYC).", "one phase's r²SCAN+rVV10 relaxations in our DFT code as a clamped film, with starts and steps from PET-MAD (96 atoms): 187 s on 8 vCPUs (Intel Xeon).", "r²SCAN+rVV10 relaxations and responses to fields and strains, for 1 phase, in our DFT code (96 atoms): 5,946 s on 16 vCPUs (AMD EPYC).", "the phases relaxed again in r²SCAN, in our DFT code, with steps from PET-MAD (96 atoms): 71 s on 8 vCPUs (AMD EPYC).", "r²SCAN relaxations and responses to fields and strains, for 1 phase, in our DFT code (96 atoms): 2,642 s on 16 vCPUs (Intel Xeon).", "the phases relaxed again in PBEsol, in our DFT code, with steps from PET-MAD (96 atoms): 82 s on 8 vCPUs (AMD EPYC).", "PBEsol relaxations and responses to fields and strains, for 1 phase, in our DFT code (96 atoms): 3,425 s on 16 vCPUs (Intel Xeon).", "the phases relaxed again in LDA, in our DFT code, with steps from PET-MAD (96 atoms): 154 s on 8 vCPUs (Intel Xeon).", "LDA relaxations and responses to fields and strains, for 1 phase, in our DFT code (96 atoms): 2,692 s on 16 vCPUs (AMD EPYC).", "HSE06 single points in our DFT code, with a search for lower electronic states (96 atoms): 12 s on one H100."]}